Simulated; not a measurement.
{"material": "amorphous Sn₆₂In₃₈ oxide", "nominal_atomic_percent": {"In": 13.52, "O": 64.41, "Sn": 22.06}, "how_its_cells_were_made": "The learned potential PET-MAD-S 1.6 cooled 6 melts of about 103 atoms (starting temperature 3400 to 3700 K) at 75 to 82 K/ps, with its pressure corrected to DFT's, to 45% of their starting temperature, and then to 300 K in a few ps. VASP, in r²SCAN+rVV10 without spin, then relaxed each glass's atoms and volume at 0 K. Springs kept the hot anions from pairing. So fast a quench leaves more disorder than a real glass has, and the composition may really crystallise or unmix.", "cell": "Number 5 of 6. One cell's values scatter about the glass's.", "atoms_in_the_cell": {"In": 14, "O": 67, "Sn": 23}, "structure": {"method": "A learned potential's quench, last relaxed in r²SCAN+rVV10 by our DFT code.", "cubic_cell_side_angstrom": 11.04, "positions_angstrom": {"In": [[10.17, 5.97, 2.77], [1.72, 4.05, 4.49], [2.41, 7.32, 3.39], [9.12, 0.1, 8.63], [8.31, 0.89, 3.68], [9.83, 0.19, 0.82], [5.9, 1.92, 8.5], [1.93, 5.4, 0.83], [0.98, 0.49, 3.84], [7.67, 6.37, 5.26], [4.85, 7.89, 0.56], [2.54, 4.44, 7.6], [5.31, 6.94, 8.11], [9.78, 3.25, 5.68]], "O": [[3.45, 4.71, 5.65], [4.02, 7.78, 9.67], [3.14, 1.04, 0.45], [6.45, 4.94, 4.19], [10.31, 1.12, 2.76], [5.31, 1.12, 2.23], [3.18, 8.57, 7.48], [2.1, 5.38, 2.92], [4.13, 2.73, 9.38], [3.08, 3.58, 0.57], [6.48, 8.19, 5.48], [9.19, 7.26, 0.37], [0.98, 1.2, 9.13], [1.4, 7.09, 5.34], [8.48, 9.17, 7.68], [2.2, 10.98, 6.19], [0.36, 9.71, 4.76], [9.8, 9.62, 10.09], [8.09, 2.38, 4.95], [0.65, 10.18, 0.97], [2.68, 0.1, 2.76], [10.44, 10.97, 7.08], [4.65, 6.99, 3.39], [5.28, 10.58, 5.41], [7.29, 0.54, 7.75], [4.14, 5.3, 8.73], [1.48, 6.22, 8.1], [6.67, 3.8, 9.23], [1.15, 7.24, 10.77], [9.18, 1.47, 10.21], [8.35, 6.81, 3.22], [4.1, 5.86, 0.69], [2.58, 2.37, 7.09], [0.42, 8.5, 7.41], [10.21, 2.48, 7.68], [4.41, 0.42, 8.06], [2.3, 9.77, 9.81], [9.08, 4.17, 9.85], [6.56, 5.75, 6.97], [9.44, 9.37, 1.98], [10.99, 4.85, 1.15], [1.62, 2.62, 2.87], [3.11, 8.45, 1.6], [0.64, 4.54, 6.28], [1.36, 3.89, 9.44], [6.5, 1.43, 10.54], [0.45, 1.97, 5.24], [6.16, 4.11, 0.78], [5.41, 2.45, 6.47], [6.21, 9.37, 2.49], [8.31, 10.29, 5.14], [3.72, 2.06, 4.49], [9.59, 7.4, 5.62], [8.78, 3.17, 1.61], [5.84, 9.01, 8.11], [0.38, 2.2, 0.33], [0.47, 7.49, 2.45], [9.01, 5.0, 6.55], [4.67, 10.03, 11.01], [7.93, 0.51, 1.71], [10.51, 4.18, 3.79], [9.55, 6.66, 8.48], [3.22, 8.97, 4.45], [4.46, 3.82, 2.98], [7.18, 9.18, 0.01], [6.46, 6.82, 1.28], [7.04, 6.7, 9.44]], "Sn": [[7.85, 8.19, 1.77], [10.85, 8.37, 0.8], [5.16, 8.85, 4.12], [4.73, 4.36, 10.41], [3.94, 1.01, 6.17], [9.88, 9.34, 6.04], [8.49, 8.1, 9.6], [2.34, 2.26, 10.2], [6.21, 11.0, 0.91], [8.03, 5.22, 8.37], [1.9, 8.95, 5.96], [7.71, 3.01, 11.02], [10.76, 3.05, 2.05], [3.55, 2.01, 2.35], [5.03, 3.7, 4.97], [10.62, 2.91, 9.6], [5.52, 5.41, 2.37], [1.88, 7.91, 9.02], [2.63, 10.22, 0.89], [4.18, 9.74, 8.97], [0.86, 1.32, 7.11], [10.95, 6.4, 6.8], [6.84, 9.96, 6.6]]}}, "density": {"method": "The volume that VASP's r²SCAN+rVV10 gave after the learned potential's quench.", "known_error": "It was 4% from the measured density (root mean square) in 45 oxide glasses and dense films.", "g_per_cm3": 6.68}, "thermal_conductivity": {"method": "Calculated by the harmonic theory of Allen and Feldman, in r²SCAN+rVV10 without spin, by our plane-wave PAW DFT code. That relaxed the cell's atoms again at its volume, to 0.003 eV/Å, and found its force constants by perturbation theory, at 500 eV and Γ. They were interpolated to 4×4×4 wavevectors, with the long-ranged forces of the Born charges. A mode's diffusivity sums its couplings to the others by the heat flux, and we gave that sum's delta function a Gaussian's standard deviation of 1 meV, which is four spacings of the lower half of the modes. The modes have Bose–Einstein statistics, and the structure is frozen at every temperature. Anharmonicity, the long free paths of sound waves, any electrons' heat and a film's interfaces are left out.", "known_error": "It usually reads low, and it failed its check on films. For about 55 bulk oxide glasses at room temperature, it gave a median 0.8 of the measured value, and 0.65 to 1.1 for eight in ten. About a quarter of those were measured as diffusivities, which we multiplied by our own heat capacities. For 19 oxide and nitride films the median was 0.8 too, but that range was 0.5 to 1.6, and it predicted the changes between one laboratory's films no better than assuming none. In–Zn and In–Ga–Zn oxides read 0.45 to 0.75, and no oxide of Hf or Zr could be checked. Other temperatures are nearly unchecked, and the cold values can be much lower still, as Si₃N₄'s was at 100 K.", "at_300_k_w_per_m_k": 0.774, "along_x_y_and_z_at_300_k_w_per_m_k": [0.798, 0.791, 0.734], "by_temperature_w_per_m_k": {"100 K": 0.415, "150 K": 0.556, "200 K": 0.655, "250 K": 0.725, "300 K": 0.774, "400 K": 0.834, "500 K": 0.867, "600 K": 0.886}}, "dielectric_response": {"method": "Perturbation theory in r²SCAN+rVV10 by our DFT code, on a shifted 2×2×2 mesh, with the ions' part from the harmonic modes at Γ. One soft mode can dominate that part in a cell.", "known_error": "These weren't themselves checked against measurements. In 356 oxide cells both constants were a median 2% above those of a method in VASP, whose static constant erred by about 25% against measured oxides. That one was 1.6 to 1.8 times too high for five of nine films with much La or Zr, and only 0.4 to 0.6 of the four highest measured constants, those of Nb₂O₅, SrTa₂O₆, LaLuO₃ and a bismuth borate.", "electronic_dielectric_constant": 4.32, "static_dielectric_constant": 16.5, "mean_born_charges_e": {"In": 3.36, "O": -2.1, "Sn": 4.06}}, "run_times": ["r²SCAN+rVV10 relaxation, perturbation theory with a field and Allen–Feldman sums in our DFT code (104 atoms): 658 s on 16 vCPUs (AMD EPYC)."]}